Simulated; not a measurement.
{"property": "hyperfine couplings of a paramagnetic defect, as ESR and ENDOR would see them", "host": "rutile SnO₂", "formula": "SnO2", "defect": "a vacancy of Sn", "symbol": "v_Sn", "charge": -2, "spin_S": "1", "method": "Every coupling is calculated by DFT, and not measured, in the plane-wave PAW program VASP 6.6.1 (a patched build), with the tensors as in Szász, Hornos, Marsman and Gali (Phys. Rev. B 88, 075202). Each is under its method's name: the screened hybrid HSE06; DD-PBE0, an unscreened hybrid with a share of 1/ε∞ = 0.243 of exact exchange (with ε∞ from r²SCAN in our DFT code); the meta-GGA r²SCAN; or the GGA PBEsol. With less exact exchange a trapped carrier tends to spread further. The cell has 120 sites, on r²SCAN's lattice from our DFT code, with the Γ point alone, a cutoff of 400 eV and the PAW files O and Sn_d_GW. The starting structure and the spin came from an earlier search over sites, shapes and spins, in r²SCAN and HSE06 in our DFT code. HSE06 relaxed it at that spin, aiming at forces under 0.05 eV/Å. Each method was then made self-consistent at that one structure and spin, from HSE06's orbitals. The contact term includes VASP's perturbative term for the core's polarisation at O, which VASP finds with a GGA's potential in every method. It leaves out the frozen core's polarisation at Sn. No zero-field splitting is given, since this method can't give one for spins on heavier atoms or on separate anions. The calculation is scalar-relativistic, with no spin–orbit coupling, and so has no g shift and no orbital term. It has no vibrations either. Nuclear spins, moments and abundances are from EasySpin's table, after Stone (IAEA INDC(NDS)-0658 and 0650).", "lab_check": "For nuclei other than transition-metal guests' own, the method passed its check against 73 measured couplings of 45 centres: HSE06's median error in a coupling's size was 7%, with 65 within 30%. DD-PBE0's was 7%, r²SCAN's 10% and PBEsol's 19%. HSE06's median error in 16 measured quadrupole couplings' sizes was 8%, and 58 of 71 centres had the point group of their source's model. Signs weren't checked, and many of the measured values were read from abstracts or from others' tables. Another 8 measured centres have no finished calculation.", "known_error": "In tests in HSE06 on a few centres, the largest coupling of the atom with the most spin changed by up to 7% in a cell twice as large (5 centres, in SiC, AlN, Si₃N₄ and HfO₂), by up to 3% with a higher cutoff and finer grids (9 centres), and by under 1% when relaxed further (10). In the first two of those tests, weaker couplings changed by up to 11% and 6%. All of those were at the Γ point. For five more centres in smaller cells of InGaZnO₄, In₂O₃ and ZnO, three of them at a mean-value point, the higher cutoff and finer grids changed none by over 4%. In narrower gaps the spin reaches further, and the errors are larger: for Se⁺ in Si, in PBEsol, 512 sites on a mesh changed the nearest Si's coupling by about 20%, and a weaker one by over a factor of two. Each PAW file was tested on a few small radicals or free ions, against all-electron X2C in PySCF in the same functional, with the coupling's operator by our own code. Each isotope below has VASP's error in a for the worst test with s-like spin, and for the worst with pure p or d spin, whose a comes from polarisation alone, where there was such a test. Those errors are percentages of the all-electron HSE06 value, and a positive one lies on the side away from zero. With p or d spin, much of r²SCAN's and PBEsol's difference from HSE06 in a is this error in the core's treatment, so b and the atoms' spins compare the functionals more fairly. The field gradients weren't tested in that way. Quadrupole couplings of B, Zn, Ga, Ge and In may be somewhat off. Searching 61 defects again, with three times the random moves, found a lower state at 7 of their 183 stable charges (4%).", "definitions": "Couplings are for H = S·A·I, with the state's whole spin S, and include the sign of the isotope's magnetic moment. The isotropic part a is the contact term. The axial part b is half of the dipolar principal value of largest size, so an axial tensor has a + 2b along its axis and a − b across it. At g = 2, 28.0 MHz splits a line by 1 mT. Vzz is the electric field gradient's principal value of largest size, and η is |Vxx − Vyy|/|Vzz|. In the methods other than HSE06, b and Vzz are from the principal values whose axes lie nearest to HSE06's. An atom's spin is the net spin, in electrons, of all the space that is nearer to it than to any other atom, so a vacancy's is shared among its neighbours. The parts by angular momentum are those within its PAW sphere, which misses much of a diffuse orbital and can take in some of a neighbour's. Places are in Å from the defect's middle. They and the axes are in the Cartesian frame of the primitive cell below. A small v is a vacancy.", "notes": ["In the search this charge was never the lowest, at any Fermi level in the gap, so it would be seen only out of equilibrium, as after light or irradiation.", "Another state, with S = 0, was relaxed too, and in HSE06 lies 0.23 eV above this one."], "structure_in_HSE06": {"in_words": "A 6-fold site of Sn is empty.", "atoms_as_element_x_y_z_spin": ["O 1.55 -1.46 0.02 0.01", "O -1.55 1.46 -0.02 0.01", "O 0.97 1.00 -1.71 0.01", "O -0.97 -1.00 1.71 0.01", "O 0.85 1.15 1.77 0.92", "O -0.85 -1.15 -1.78 0.92"]}, "spin_on_all_atoms_by_element": {"HSE06": {"O": 2.03, "Sn": -0.03}, "DD-PBE0": {"O": 2.03, "Sn": -0.03}, "r²SCAN": {"O": 2.04, "Sn": -0.03}, "PBEsol": {"O": 2.04, "Sn": -0.04}}, "isotopes": {"¹⁷O": {"I": "5/2", "γ/2π_MHz/T": -5.774, "Q_barn": -0.0256, "natural_abundance_percent": 0.038, "tests_on_radicals": {"with s-like spin": {"all_electron_a_in_HSE06_MHz": -275, "VASP's_error_percent": {"HSE06": 3, "r²SCAN": 15, "PBEsol": 6}}, "with pure p spin": {"all_electron_a_in_HSE06_MHz": -58.8, "VASP's_error_percent": {"HSE06": 5, "r²SCAN": 69, "PBEsol": 19}}, "VASP's_error_in_b_in_HSE06_percent": 2}}, "¹¹⁹Sn": {"I": "1/2", "γ/2π_MHz/T": -15.966, "natural_abundance_percent": 8.59, "tests_on_radicals": {"with s-like spin": {"all_electron_a_in_HSE06_MHz": -4108, "VASP's_error_percent": {"HSE06": -2, "r²SCAN": -3, "PBEsol": 4}}, "with pure p spin": {"all_electron_a_in_HSE06_MHz": -1134, "VASP's_error_percent": {"HSE06": -9, "r²SCAN": -22, "PBEsol": 8}}, "VASP's_error_in_b_in_HSE06_percent": 0}}}, "about_the_shells": "No symmetry was imposed on the runs. The approximate point group has those of the crystal's operations that keep the nearby atoms within 0.07 Å (0.2 Å in a flexible network, if its bonds match), and the main spins and their couplings within 15%, in HSE06 or on a mesh if one was run. Spins and tensors are averaged over it, since the supercell and its k-point often have less symmetry than the defect. Where they split like nuclei by more than that, the group found is too low. A shell is the nuclei of one element that lie about as far from the defect's middle and whose principal values match within about 5% of the largest, by symmetry or by chance. Its values are their mean, and its place, neighbours and axis are those of one of them. Only the defect's own atoms, those with the most spin and the most strongly coupled are given, and none that lies nearly as close to the defect's image in the next cell. The values are for one frozen structure, whose spin can be gathered on fewer atoms than ESR finds. A real centre that hops or tunnels between like distortions shows their average, and one on another of the host's sites may differ.", "approximate_point_group": "Ci", "shells": [{"nucleus": "¹⁷O", "count": 2, "role": "the one with the most spin in HSE06", "place_Å": "0.85 1.15 1.77", "neighbours": "2 Sn at 2.07 to 2.10 Å", "spin_on_each_atom": {"HSE06": 0.917, "DD-PBE0": 0.915, "r²SCAN": 0.849, "PBEsol": 0.662}, "spin_in_its_sphere_in_HSE06": {"s": 0.013, "p": 0.726}, "isotropic_a_MHz": {"HSE06": -25.4, "DD-PBE0": -25.2, "r²SCAN": -50.5, "PBEsol": -11.6}, "core's_part_of_a_in_HSE06_MHz": 57.4, "axial_b_MHz": {"HSE06": -67.0, "DD-PBE0": -67.0, "r²SCAN": -62.9, "PBEsol": -47.7}, "principal_values_in_HSE06_MHz": [-159, 42.5, 40.6], "axis_of_b_in_HSE06": "-0.20 0.71 0.67", "quadrupole_coupling_eQVzz/h_MHz": {"HSE06": -14.3, "DD-PBE0": -14.3, "r²SCAN": -12.9, "PBEsol": -8.35}, "η_in_HSE06": 0.69}, {"nucleus": "¹¹⁹Sn", "count": 2, "place_Å": "2.46 2.43 1.58", "from_the_nearest_atom_with_the_most_spin_Å": 2.07, "neighbours": "6 O at 2.02 to 2.08 Å", "spin_on_each_atom": {"HSE06": -0.007, "DD-PBE0": -0.006, "r²SCAN": -0.007, "PBEsol": -0.006}, "spin_in_its_sphere_in_HSE06": {"s": -0.005, "p": -0.008, "f": 0.003}, "isotropic_a_MHz": {"HSE06": 117, "DD-PBE0": 117, "r²SCAN": 125, "PBEsol": 125}, "axial_b_MHz": {"HSE06": 2.74, "DD-PBE0": 2.67, "r²SCAN": 2.82, "PBEsol": 1.99}, "principal_values_in_HSE06_MHz": [123, 117, 113], "axis_of_b_in_HSE06": "0.77 0.60 -0.22"}, {"nucleus": "¹¹⁹Sn", "count": 2, "place_Å": "-0.09 -0.10 3.18", "from_the_nearest_atom_with_the_most_spin_Å": 2.1, "neighbours": "6 O at 1.93 to 2.12 Å", "spin_on_each_atom": {"HSE06": -0.005, "DD-PBE0": -0.005, "r²SCAN": -0.006, "PBEsol": -0.006}, "spin_in_its_sphere_in_HSE06": {"s": -0.004, "p": -0.007, "d": -0.001, "f": 0.002}, "isotropic_a_MHz": {"HSE06": 79.9, "DD-PBE0": 79.7, "r²SCAN": 89.5, "PBEsol": 112}, "axial_b_MHz": {"HSE06": 3.15, "DD-PBE0": 3.1, "r²SCAN": 3.14, "PBEsol": 2.38}, "principal_values_in_HSE06_MHz": [86.1, 77.2, 76.2], "axis_of_b_in_HSE06": "0.58 0.61 -0.54"}, {"nucleus": "¹⁷O", "count": 2, "place_Å": "1.45 3.29 3.18", "from_the_nearest_atom_with_the_most_spin_Å": 2.63, "neighbours": "3 Sn at 2.07 to 2.08 Å", "spin_on_each_atom": {"HSE06": 0.058, "DD-PBE0": 0.059, "r²SCAN": 0.079, "PBEsol": 0.1}, "spin_in_its_sphere_in_HSE06": {"s": 0.002, "p": 0.052}, "isotropic_a_MHz": {"HSE06": -6.03, "DD-PBE0": -6.04, "r²SCAN": -7.59, "PBEsol": -3.91}, "core's_part_of_a_in_HSE06_MHz": 4.42, "axial_b_MHz": {"HSE06": -5.48, "DD-PBE0": -5.55, "r²SCAN": -7.09, "PBEsol": -8.14}, "principal_values_in_HSE06_MHz": [-17.0, -0.7, -0.4], "axis_of_b_in_HSE06": "0.37 0.79 0.49", "quadrupole_coupling_eQVzz/h_MHz": {"HSE06": 5.87, "DD-PBE0": 5.84, "r²SCAN": 5.28, "PBEsol": 5.03}, "η_in_HSE06": 0.12}, {"nucleus": "¹¹⁹Sn", "count": 2, "place_Å": "-2.36 -2.35 -4.78", "from_the_nearest_atom_with_the_most_spin_Å": 3.57, "neighbours": "6 O at 2.06 to 2.08 Å", "spin_on_each_atom": {"HSE06": -0.001, "DD-PBE0": -0.001, "r²SCAN": -0.001, "PBEsol": -0.001}, "spin_in_its_sphere_in_HSE06": {"s": -0.001, "p": -0.001}, "isotropic_a_MHz": {"HSE06": 11.5, "DD-PBE0": 11.7, "r²SCAN": 17.6, "PBEsol": 19.5}, "axial_b_MHz": {"HSE06": -0.42, "DD-PBE0": -0.42, "r²SCAN": -0.5, "PBEsol": -0.42}, "principal_values_in_HSE06_MHz": [12.2, 11.7, 10.7], "axis_of_b_in_HSE06": "0.19 0.64 0.75"}, {"nucleus": "¹¹⁹Sn", "count": 2, "place_Å": "-0.03 4.75 3.18", "from_the_nearest_atom_with_the_most_spin_Å": 3.96, "neighbours": "6 O at 2.04 to 2.07 Å", "spin_on_each_atom": {"HSE06": 0.0, "DD-PBE0": 0.0, "r²SCAN": 0.0, "PBEsol": 0.0}, "isotropic_a_MHz": {"HSE06": 9.71, "DD-PBE0": 9.68, "r²SCAN": 14.6, "PBEsol": 15.5}, "axial_b_MHz": {"HSE06": -0.23, "DD-PBE0": -0.22, "r²SCAN": -0.26, "PBEsol": -0.23}, "principal_values_in_HSE06_MHz": [10.0, 9.86, 9.26], "axis_of_b_in_HSE06": "0.41 0.79 0.46"}, {"nucleus": "¹¹⁹Sn", "count": 2, "place_Å": "-2.35 2.32 1.55", "from_the_nearest_atom_with_the_most_spin_Å": 3.41, "neighbours": "6 O at 1.97 to 2.11 Å", "spin_on_each_atom": {"HSE06": 0.0, "DD-PBE0": 0.0, "r²SCAN": 0.0, "PBEsol": -0.001}, "isotropic_a_MHz": {"HSE06": 7.98, "DD-PBE0": 7.96, "r²SCAN": 16.8, "PBEsol": 32.3}, "axial_b_MHz": {"HSE06": -0.58, "DD-PBE0": -0.58, "r²SCAN": -0.73, "PBEsol": -0.52}, "principal_values_in_HSE06_MHz": [8.81, 8.31, 6.81], "axis_of_b_in_HSE06": "0.69 -0.45 -0.57"}, {"nucleus": "¹¹⁹Sn", "count": 2, "place_Å": "2.35 -2.36 1.57", "from_the_nearest_atom_with_the_most_spin_Å": 3.83, "neighbours": "6 O at 1.96 to 2.10 Å", "spin_on_each_atom": {"HSE06": 0.0, "DD-PBE0": 0.0, "r²SCAN": -0.001, "PBEsol": -0.001}, "isotropic_a_MHz": {"HSE06": 7.55, "DD-PBE0": 7.63, "r²SCAN": 17.8, "PBEsol": 29.4}, "axial_b_MHz": {"HSE06": -0.24, "DD-PBE0": -0.23, "r²SCAN": -0.21, "PBEsol": -0.17}, "principal_values_in_HSE06_MHz": [7.93, 7.66, 7.06], "axis_of_b_in_HSE06": "-0.57 0.82 -0.06"}], "agreement_between_methods": {"about": "Each is against HSE06. The overlap is 1 − Σ|s − s′|/Σ(|s| + |s′|) over all atoms, and is 1 where their spins are the same. The counts and the mean are over the shells above that have a principal value of 5 MHz or more in HSE06, and the mean is of the changes' sizes, in the principal value whose axis lies nearest to that of HSE06's largest. DD-PBE0 has nearly HSE06's share of exact exchange in this host, so their agreement is little test.", "DD-PBE0": {"overlap_of_the_atoms'_spins": 1.0, "shells_with_the_same_sign_of_a": "8 of 8", "same_strongest_shell": true, "mean_change_in_the_largest_principal_value_percent": 1}, "r²SCAN": {"overlap_of_the_atoms'_spins": 0.93, "shells_with_the_same_sign_of_a": "8 of 8", "same_strongest_shell": true, "mean_change_in_the_largest_principal_value_percent": 49}, "PBEsol": {"overlap_of_the_atoms'_spins": 0.75, "shells_with_the_same_sign_of_a": "8 of 8", "same_strongest_shell": false, "mean_change_in_the_largest_principal_value_percent": 96}}, "host_crystal": {"space_group": "P4_2/mnm", "primitive_cell_Å": ["0.0000 0.0000 3.2007", "4.7596 0.0000 0.0000", "0.0000 4.7596 0.0000"], "supercell_matrix": [[-2, 2, -1], [2, -1, -2], [-2, -2, 1]], "nearest_image_Å": 12.4}, "run_times": ["a rough start in PBEsol or PBEsol+U, an HSE06 relaxation, and the couplings in HSE06 and then in the three other methods, in VASP (119 atoms): 9,790 s on 16 vCPUs (AMD EPYC).", "a rough start in PBEsol or PBEsol+U and an HSE06 relaxation of the other state, in VASP (119 atoms): 4,515 s on 16 vCPUs (AMD EPYC)."]}